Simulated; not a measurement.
{"formula": "NH3SO3", "space_group": "Pbca", "property": "effective masses", "method": {"name": "r²SCAN+rVV10 without spin–orbit coupling or phonons, as the bare bands' conductivity masses, averaged over each edge's carriers at 300 K", "program": "The DFT code and BoltzTraP2 26.3.1"}, "notes": ["A carrier's mass is the harmonic mean over directions.", "The distance to the next band is the least at one k-point, among the states within 0.1 eV of the edge.", "Values are capped at 50 mₑ. A heavier mass is only rough, and the interpolation's noise can make it far too light.", "Coordinates of k are in the reciprocal axes of the conventional cell.", "The remaining notes are on the crystal's structure and ground state.", "In a crystal of molecules, the gap in r²SCAN+rVV10 was typically 35 to 45% narrower than by G₀W₀ in our tests."], "caution": "Some of these results are doubtful; see the notes after them.", "structure": {"cell": {"a": 7.962, "b": 9.199, "c": 7.926}, "sites": [["N", "8c", 0.2384, 0.0785, 0.0384], ["H", "8c", 0.145, 0.5724, 0.0953], ["H", "8c", 0.1948, 0.5251, 0.5142], ["H", "8c", 0.2507, 0.6334, 0.9255], ["S", "8c", 0.0905, 0.1713, 0.1677], ["O", "8c", 0.0531, 0.6794, 0.4435], ["O", "8c", 0.0713, 0.0736, 0.3092], ["O", "8c", 0.1737, 0.1929, 0.7028]], "relaxed_in": "r²SCAN+rVV10", "starting_structure": "a calculated one from the Materials Project"}, "values": {"electron_mass_mₑ": 0.54, "electron_masses_by_direction_mₑ": {"along c": 0.53, "along a": 0.54, "along b": 0.55}, "electron_density_of_states_mass_mₑ": 0.54, "effective_density_of_conduction_states_at_300_K_per_cm3": 9.8e+18, "conduction_bottom_at": "Γ", "distance_to_the_next_conduction_band_eV": 1.13, "hole_mass_mₑ": 28, "hole_masses_by_direction_mₑ": {"along b": 12, "along a": "over 50", "along c": "over 50"}, "hole_density_of_states_mass_mₑ": 30, "effective_density_of_valence_states_at_300_K_per_cm3": 4.2e+21, "valence_top_at": "zone-boundary point k = (0.5, 0, 0)", "distance_to_the_next_valence_band_eV": 0.0}, "ground_state": {"method": "r²SCAN+rVV10", "program": "dft", "energy_above_hull_meV_per_atom": 23, "magnetic_order": "none"}, "notes_on_the_results": {"notes": ["The valence band comes within 0.02 eV of its top at Γ too.", "Holes, whose edge lies at the zone-boundary point k = (0.5, 0, 0): 12.1 mₑ along b, 75 along a and 82 along c, with a harmonic mean of 27.7. Their band comes within 0.02 eV of that edge at Γ, where the gap counts as direct. Their density-of-states mass, with all bands and valleys, is 30.4 mₑ. Two bands meet at the edge, to within 5 meV.", "The remaining notes are on the crystal's structure and ground state.", "Learned potentials relaxed some other structures of this formula and put them higher, and DFT didn't calculate them, so one may still be lower."], "on_the_method": {"known_error": "We have no test on crystals of molecules or on bands as narrow as its holes', whose masses depend strongly on the functional, and whose real carriers often hop as small polarons."}}, "run_times": {"this_property": ["r²SCAN+rVV10 single point with band energies, 6 runs (64 atoms, 3×3×3 k-mesh): from 9 s (bands at 1 k-point) to 79 s (bands at 320 k-points) on 16 vCPUs, summing to 4.2 min.", "BoltzTraP2, band interpolation and Boltzmann transport (64 atoms, 9 bands, 232 irreducible k-points): 3 s on 4 vCPUs (AMD EPYC).", "Together these used 68 vCPU-minutes."]}}